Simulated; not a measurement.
{"formula": "NaSr3Be3(BO3)3F4", "space_group": "R3m", "property": "orbital make-up of the electronic states", "method": {"name": "r²SCAN, with Löwdin's projections of the states", "program": "our DFT code", "known_error": "In our tests on 61 crystals, our DFT code and VASP agreed within 0.05 eV on a centre and 1 point on a share nine times in ten, but another choice of orbitals often changes a share by 10 to 60% of itself, and typically moves a centre by 0.1 eV, or by 0.3 for an early metal's d and 0.7 for a metal's p."}, "notes": ["Our DFT code projects the states on free atoms' orbitals, made orthogonal by Löwdin's method, and our own script averages over energy, so counts and shares are approximate.", "A shell's centre is the mean energy of the middle 80% of its filled states, over all its element's atoms, and its marks are the means around their 10% and 90% points. Its count includes its share of the bonds, so a formally empty shell has one too.", "What a shell has below the lowest energy that is counted, as in the 2s bands of N, O and F, is left out, so its count can be short.", "Energies are from the valence-band top, and states are counted down to −12 eV. A shell may have gaps between its marks, so its centre is a mean and needn't be a level. Weight in a distant band can pull a mark far out, and the centre too.", "The shares of the highest filled and the lowest empty state are means over any states that are degenerate with them. Those within 0.3 eV can differ, since a flatter band nearby can outweigh that state.", "The empty d shell of Sr is projected on for the shares, and not for the counts.", "The d shell of Sr is wide enough to take in part of the neighbours' states, so its weight in the filled states can be too high.", "The remaining notes are on the crystal's structure and ground state.", "The gap in r²SCAN is typically 20 to 30% too narrow, by our tests."], "caution": "Some of these results are doubtful; see the notes after them.", "values": {"filled_shells": {"B 2p": {"electrons_per_atom": 1.1, "centre_eV": -4.31, "lower_mark_eV": -5.7, "upper_mark_eV": -2.7}, "O 2p": {"electrons_per_atom": 5.0, "centre_eV": -2.59, "lower_mark_eV": -5.8, "upper_mark_eV": -0.6}, "F 2p": {"electrons_per_atom": 5.7, "centre_eV": -3.37, "lower_mark_eV": -6.5, "upper_mark_eV": -2.4}}, "shares_within_0.3_eV_of_the_valence_band_top_percent": {"O 2p": 96, "Sr 4d": 2, "the rest": 2}, "shares_within_0.3_eV_of_the_conduction_band_bottom_percent": {"O 2p": 2, "B 2p": 2, "Sr 4d": 1, "F 2p": 1, "the rest": 94}, "shares_of_the_highest_filled_state_percent": {"O 2p": 97, "Sr 4d": 1, "the rest": 2}, "shares_of_the_lowest_empty_state_percent": {"B 2p": 1, "O 2p": 1, "Sr 4d": 1, "the rest": 97}}, "structure": {"cell": {"a": 10.506, "c": 8.373}, "sites": [["Na", "3a", 0, 0, 0.0003], ["Sr", "9b", 0.1308, 0.8692, 0.6671], ["Be", "9b", 0.242, 0.758, 0.9687], ["B", "9b", 0.1556, 0.8444, 0.1921], ["O", "9b", 0.2297, 0.7703, 0.1554], ["O", "18c", 0.0059, 0.2413, 0.2095], ["F", "3a", 0, 0, 0.2788], ["F", "9b", 0.2397, 0.7603, 0.4977]], "relaxed_in": "r²SCAN", "starting_structure": "a measured one from the Crystallography Open Database"}, "ground_state": {"method": "r²SCAN", "program": "our DFT code", "energy_above_hull_meV_per_atom": 44, "magnetic_order": "none"}, "notes_on_the_results": {"notes": ["The rest of the states lies in shells that aren't named, such as most elements' outer s, or in no orbital, as between the atoms. At the conduction-band bottom it is so large that the named shells are a poor description. Most metals' empty p shells aren't projected on, so their neighbours' counts and shares take in part of that weight."]}, "run_times": {"this_property": ["Our DFT code, r²SCAN single point with density of states, 2 runs (23 atoms, 4×4×4 k-mesh, 9×9×9 k-mesh for the density of states): 27 to 34 s each on 16 vCPUs (AMD EPYC).", "Of these, the runs added for the analysis of the shells (methods run: r²SCAN) used 7.2 vCPU-minutes.", "Of these, the runs added for the analysis of the band edges (methods run: r²SCAN) used 9.1 vCPU-minutes.", "A calculation may also rest on runs that weren't added for it."]}}